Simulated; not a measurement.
{"formula": "Sr3Pd2Au", "space_group": "Cmmm", "property": "orbital make-up of the electronic states", "method": {"name": "r²SCAN, with Löwdin's projections of the states", "program": "our DFT code", "known_error": "In our tests on 61 crystals, our DFT code and VASP agreed within 0.05 eV on a centre and 1 point on a share nine times in ten, but another choice of orbitals often changes a share by 10 to 60% of itself, and typically moves a centre by 0.1 eV, or by 0.3 for an early metal's d and 0.7 for a metal's p."}, "notes": ["Our DFT code projects the states on free atoms' orbitals, made orthogonal by Löwdin's method, and our own script averages over energy, so counts and shares are approximate.", "A shell's centre is the mean energy of the middle 80% of its filled states, over all its element's atoms, and its marks are the means around their 10% and 90% points. Its count includes its share of the bonds, so a formally empty shell has one too.", "Energies are from the Fermi level, and states are counted down to −12 eV. A shell may have gaps between its marks, so its centre is a mean and needn't be a level. Weight in a distant band can pull a mark far out, and the centre too.", "Densities of states are of both spins, and are converged to about 5%, except beside narrow peaks and in dips. Those at the Fermi level are averaged over about 0.1 eV, so beside a steep edge they take in its tail.", "The rest of the states lies in shells that aren't named, such as most elements' outer s, or in no orbital, as between the atoms. Most metals' empty p shells aren't projected on, so their neighbours' counts and shares take in part of that weight.", "The empty d shell of Sr is projected on for the shares, and not for the counts.", "The d shell of Sr is wide enough to take in part of the neighbours' states, so its weight at the Fermi level can be too high.", "These states are calculated without spin–orbit coupling, which would split Au 5d."], "values": {"filled_shells": {"Pd 4d": {"electrons_per_atom": 9.7, "centre_eV": -2.57, "lower_mark_eV": -3.0, "upper_mark_eV": -2.1}, "Au 5d": {"electrons_per_atom": 9.9, "centre_eV": -4.73, "lower_mark_eV": -4.9, "upper_mark_eV": -4.4}}, "states_at_the_fermi_level_per_eV_per_atom": 0.35, "mean_states_per_eV_per_atom_in_ranges_from_the_fermi_level": {"−1.5 to 0 eV": 0.33, "−0.3 to 0 eV": 0.26, "0 to 0.3 eV": 0.46, "0 to 1.5 eV": 0.58}, "shares_at_the_fermi_level_percent": {"Sr 4d": 61, "Pd 4d": 6, "Au 5d": 1, "the rest": 32}, "states_at_the_fermi_level_per_eV_per_atom_of_its_element": {"Sr 4d": 0.43, "Pd 4d": 0.06, "Au 5d": 0.028}}, "structure": {"cell": {"a": 5.301, "b": 15.796, "c": 3.753}, "sites": [["Sr", "2a", 0, 0, 0], ["Sr", "4i", 0, 0.3298, 0], ["Pd", "4j", 0, 0.1661, 0.5], ["Au", "2c", 0.5, 0, 0.5]], "relaxed_in": "r²SCAN", "starting_structure": "a calculated one from the Alexandria database"}, "ground_state": {"method": "r²SCAN", "program": "our DFT code", "energy_above_hull_meV_per_atom": 64, "magnetic_order": "none"}, "notes_on_the_results": {"notes": ["Within 1.5 eV of the Fermi level the density of states, per eV and atom and averaged over about 0.1 eV, is highest (0.66) at +0.85 eV. Within 1.5 eV of the Fermi level it is lowest (0.19) at −0.55 eV."]}, "run_times": {"this_property": ["Our DFT code, r²SCAN single point with density of states, 2 runs (6 atoms, 490 k-points, 3,042-point k-mesh for the density of states): 28 to 31 s each on 16 vCPUs.", "Of these, the runs added for the analysis of the shells (methods run: r²SCAN) used 8.3 vCPU-minutes.", "Of these, the runs added for the analysis of the Fermi level (methods run: r²SCAN) used 7.5 vCPU-minutes.", "A calculation may also rest on runs that weren't added for it."]}}